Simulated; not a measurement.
{"formula": "PuRe2SiC", "space_group": "Cmcm", "property": "relaxed structure and formation energy", "method": {"name": "r²SCAN", "program": "dft", "known_error": "On compounds of Pa to Cm in our tests, with or without rVV10, it missed over 50 measured formation enthalpies by 0.07 to 0.08 eV per atom and 147 volumes by 2.2% on average."}, "notes": ["A learned potential took the relaxation's first steps, and DFT finished it. No distortion of lower symmetry was looked for, except any that an order of spins or orbitals brings, so the crystal may be unstable against one.", "The values with spin–orbit coupling rest on a further run, with no atom moved and the spins started along c. All the others leave it out. With Pa to Cm we haven't tested the coupling's effect on the formation energy against measurement, and it can differ much between functionals and between programs.", "The hull is built from a list of measured and predicted phases of these elements, in the same method. Most of those were relaxed by a learned potential and then loosely by DFT, which in a few left the potential's cell as it was.", "In our tests the cohesive energies of 22 transition metals missed by 0.4 eV per atom on average, and a compound carries its elements' errors in proportion.", "In our tests the cohesive energies of Th to Cm missed by up to 1 eV per atom.", "The density takes Pu's mass number as 244.", "The states at the Fermi level are averaged over about 0.1 eV.", "Our list of phases has no other structure of this formula, so none was compared.", "A partly filled 5f shell has several states in r²SCAN, and a calculation can end in one that is up to 0.1 eV per atom above the lowest, with another gap and another ranking of the magnetic orders. In our tests, r²SCAN's volumes for metals with moments on plutonium ran from 6% too small to 10% too large.", "The moments on plutonium are the spins alone, without the orbital moment, which opposes the spin and is usually as large or larger. The real moments on plutonium, and their order, may be quite different, and in many such metals they vanish. With five 5f electrons plutonium's real moment is about 1 μB at most, and with six it is zero, so a larger spin here doesn't mean a larger real moment.", "Plutonium has no stable isotope, so this crystal is radioactive.", "DFT can miss strong correlation in the 5f bands of plutonium, so the real states at the Fermi level may be quite different.", "r²SCAN can give a metal moments that are too large, or that the real one lacks, and can choose the wrong order."], "structure": {"cell": {"a": 3.939, "b": 10.873, "c": 7.335}, "sites": [["Pu", "4c", 0, 0.459, 0.25], ["Re", "8f", 0, 0.175, 0.0595], ["Si", "4c", 0, 0.7344, 0.25], ["C", "4a", 0, 0, 0]], "relaxed_in": "r²SCAN", "before_relaxation": {"source": "a calculated one from the Alexandria database", "space_group": "Cmcm", "cell": {"a": 3.916, "b": 10.955, "c": 7.371}, "sites": [["Pu", "4c", 0, 0.4586, 0.25], ["Re", "8f", 0, 0.1742, 0.0604], ["Si", "4c", 0, 0.7364, 0.25], ["C", "4a", 0, 0, 0]]}}, "values": {"formation_energy_eV_per_atom": -0.419, "energy_above_hull_meV_per_atom": 0, "cohesive_energy_eV_per_atom": 6.54, "band_gap_eV": 0.0, "states_at_fermi_level_per_eV_per_atom": 0.62, "unenhanced_sommerfeld_coefficient_mJ_per_K2_per_mol_of_atoms": 1.47, "density_g_per_cm3": 13.88, "volume_Å3_per_atom": 15.71, "magnetic_order": "antiferromagnetic", "kind_of_order_is_decided_in_this_method": true, "net_moment_μB_per_formula_unit": 0.0, "formation_energy_with_spin_orbit_eV_per_atom": -0.414, "band_gap_with_spin_orbit_eV": 0.0, "states_at_fermi_level_with_spin_orbit_per_eV_per_atom": 0.65, "dimensions_of_bonding": 3, "is_polar": false, "nearest_neighbours_Å": {"Re–C": 1.95, "Re–Si": 2.47, "Pu–C": 2.73}, "neighbours": {"Pu": "4 C at 2.73 Å, 3 Si (1 at 3.00 and 2 at 3.14 Å) and 10 Re (4 at 3.34, 4 at 3.37 and 2 at 3.39 Å)", "Re": "1 C at 1.95 Å, 3 Si (1 at 2.47 and 2 at 2.50 Å), 3 Re (2 at 2.70 and 1 at 2.79 Å) and 5 Pu (2 at 3.34, 2 at 3.37 and 1 at 3.39 Å)", "Si": "6 Re (2 at 2.47 and 4 at 2.50 Å) and 3 Pu (1 at 3.00 and 2 at 3.14 Å)", "C": "2 Re at 1.95 Å (180° apart) and 4 Pu at 2.73 Å [CRe₂Pu₄ octahedron, uneven bonds]"}, "shortest_distances_of_other_pairs_Å": {"Pu–Pu": 3.77, "Si–Si": 3.94}, "lowest_mixture_of_other_formulas": [{"formula": "Pu2Re2Si2C", "space_group": "C2/m", "share_of_atoms": 0.7, "formation_energy_eV_per_atom": -0.521, "structure_is_by_analogy": true}, {"formula": "Re2C", "space_group": "P6_3/mmc", "share_of_atoms": 0.3, "formation_energy_eV_per_atom": -0.085, "structure_is_from": "the Materials Project"}], "energy_above_that_mixture_meV_per_atom": -28}, "notes_on_the_results": {"notes": ["Through its 4 C, Pu shares edges with 4 Pu, and corners with 4 Pu (Pu–C–Pu 180°). That count leaves out Re and Si.", "The formation energy is relative to distorted δ-Pu (not its usual form, antiferromagnetic in r²SCAN, unlike the real metal), hcp Re, diamond Si and graphite."]}, "run_times": {"relaxation_and_ground_state": ["The learned potential PET-OMat, first guess at the structure, which DFT may not use (10 atoms): 11 s on 4 vCPUs (AMD EPYC).", "r²SCAN single point, 5 runs (10 atoms, spin-polarised): from 2.0 min (72 k-points) to 6.4 min (300 k-points, light settings) on 4 vCPUs (Intel Xeon), summing to 23 min.", "r²SCAN single point, 9 runs (spin-polarised): from 25 s (20 atoms, 150 k-points, light settings) to 6.6 min (20 atoms, 160 k-points, light settings) on 16 vCPUs, summing to 24 min.", "r²SCAN relaxation, 3 runs (10 atoms, spin-polarised): from 2.6 min to 8.2 min (both of those: 240 k-points, 8 steps) on 16 vCPUs (Intel Xeon), summing to 15 min.", "r²SCAN single point with band energies (10 atoms, 540 k-points, bands at 244 k-points, spin-polarised): 2.3 min on 16 vCPUs (Intel Xeon).", "r²SCAN single point with density of states (10 atoms, 108 k-points, 864-point k-mesh for the density of states, spin-polarised): 32 s on 16 vCPUs (Intel Xeon).", "r²SCAN+SOC single point with density of states (10 atoms, 108 k-points, 864-point k-mesh for the density of states): 2.3 min on 16 vCPUs (AMD EPYC).", "Together these used 13 vCPU-hours."]}}